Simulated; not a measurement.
{"material": "amorphous Hf₀.₅Pr₀.₅O₁.₂₇N₀.₃₂ on GaN", "family": "amorphous insulators on GaN and silicon carbide", "design": {"channel": "GaN", "host": "Hf", "guest": "Pr", "share": 0.5, "nitrogen": 0.2}, "what": "one cell of amorphous Hf₀.₅Pr₀.₅O₁.₂₇N₀.₃₂", "formula": "Hf19Pr19N13O47", "method": "Quenched from the melt with the learned potential PET-MAD, which also gave the vibrations, and relaxed with its cell in r²SCAN (our DFT code). The gap with vibrations is from one snapshot, so its difference from the gap at rest is noisy. A gap is at Γ. It passes over one filled level for every 20 anions, and up to as many empty ones that are spread over fewer than ten atoms. The optical permittivity is from r²SCAN in VASP.", "check_against_measurements": {"summary": "Barriers for holes were compared with 18 photoemission values from three groups, mostly of simple oxides on GaN. A change of insulator within one group's values was 0.63 eV off, against 1.03 eV for predicting no change, but among the metal oxides alone it was hardly better than predicting no change. Barriers for electrons failed the same check (1.6 eV off, no better than no change), and oxynitrides, the interface's own dipole and the other properties are unchecked.", "properties": {"barrier for holes": {"bar": "missed, with an error in a change of 0.63 eV, where 0.5 was allowed and predicting no change gives 1.03", "least_change_taken_as_resolved": "0.65 eV"}}, "failed": {"barrier for electrons": "an error in a change of 1.63 eV, against a bar of 0.50 and 1.60 for predicting no change"}}, "known_limit": "Against 12 measured cases on GaN and SiC, ten of this method's conduction edges were within about 0.8 eV, as often high as low. MgO's was about 3 eV too low, and that of an oxide of Al and Ti 1.5 eV too high. So a change in the barrier for electrons between insulators was no better than predicting none. Where our DFT code holds a lanthanide's 4f shell in the core, it uses pslibrary's PAW files with an added f projector. That projector was set by agreement with VASP, so a repeat in VASP isn't wholly independent.", "caveats": ["The learned potential treated Pr as La. DFT has Pr with its 4f shell in the core, so the edges leave out any 4f levels.", "By our own rule, a cell is partly crystallised if its cations' strongest Bragg peak is over half a perfect crystal's. Glassy ones have 0.15 to 0.4 of it, and some lie between.", "The hybrid's gaps of these glasses can miss those of real films by about 2 eV either way. Silica's is 9.9 eV against a measured 8.9 (Afanas'ev and Stesmans, 2000), and MgO's barriers on GaN are 2.3 eV for holes and 0.1 for electrons, against a measured 1.2 and 2.8 (Supardan and colleagues, 2019)."], "quench_ps": 13.8, "partly_crystallised": false, "density_g_cm3": 7.685, "optical_permittivity_zz": 4.599, "gap_ev": {"r2scan": 3.27, "hse06": 4.028, "dielectric_dependent_pbe0": 4.509, "dielectric_dependent_pbe0_with_vibrations": 4.308}, "cations": {"Hf": {"anions_around": 5.526, "median_bond_angstrom": 2.101}, "Pr": {"anions_around": 6.789, "median_bond_angstrom": 2.479}}, "largest_force_left_ev_angstrom": 0.063, "structure_from_learned_potential": {"lattice_angstrom": [[11.532, 0.0, 0.0], [0.0, 11.532, 0.0], [0.0, 0.0, 11.532]], "sites_fractional": [["Hf", 0.486, 0.2913, 0.9508], ["O", 0.6736, 0.9463, 0.1227], ["N", 0.0661, 0.6239, 0.7789], ["Pr", 0.1302, 0.0412, 0.5401], ["Hf", 0.6556, 0.0388, 0.6073], ["Pr", 0.8715, 0.1016, 0.3967], ["Pr", 0.4152, 0.2002, 0.6725], ["Hf", 0.8892, 0.6935, 0.8325], ["O", 0.9182, 0.5524, 0.9426], ["N", 0.8476, 0.3108, 0.8026], ["O", 0.9906, 0.3825, 0.6369], ["Pr", 0.3591, 0.8764, 0.7213], ["N", 0.5366, 0.1397, 0.0228], ["O", 0.0636, 0.9861, 0.1195], ["N", 0.1251, 0.3854, 0.8457], ["Pr", 0.3778, 0.0644, 0.3853], ["Hf", 0.9425, 0.9392, 0.7387], ["O", 0.1102, 0.8869, 0.6763], ["Hf", 0.6846, 0.5802, 0.3608], ["Pr", 0.7659, 0.5511, 0.0606], ["N", 0.5443, 0.6313, 0.7011], ["O", 0.7515, 0.6993, 0.2362], ["O", 0.5138, 0.6573, 0.1248], ["O", 0.2811, 0.5182, 0.6611], ["Pr", 0.6114, 0.3061, 0.4302], ["Hf", 0.9078, 0.7582, 0.3171], ["O", 0.282, 0.1467, 0.1842], ["O", 0.2854, 0.2523, 0.4219], ["Pr", 0.8715, 0.9149, 0.0775], ["Hf", 0.2121, 0.5473, 0.8244], ["Hf", 0.3302, 0.3094, 0.2613], ["O", 0.5341, 0.1374, 0.5137], ["Pr", 0.5677, 0.8122, 0.2417], ["O", 0.8789, 0.9217, 0.2922], ["Hf", 0.5019, 0.4874, 0.15], ["Hf", 0.1066, 0.1512, 0.1754], ["O", 0.7307, 0.7066, 0.9209], ["Hf", 0.9112, 0.2161, 0.9403], ["O", 0.2094, 0.1902, 0.6754], ["N", 0.5661, 0.4636, 0.9761], ["Hf", 0.4351, 0.5843, 0.5782], ["O", 0.8254, 0.5566, 0.7191], ["O", 0.8409, 0.3376, 0.0545], ["O", 0.8879, 0.7787, 0.6753], ["O", 0.3832, 0.3592, 0.0896], ["Pr", 0.5105, 0.6751, 0.9116], ["Pr", 0.1066, 0.5421, 0.2185], ["O", 0.2086, 0.5288, 0.0134], ["O", 0.231, 0.9851, 0.8763], ["N", 0.9578, 0.8456, 0.8973], ["O", 0.475, 0.8792, 0.922], ["O", 0.3282, 0.0071, 0.5766], ["Pr", 0.9094, 0.4713, 0.4802], ["O", 0.1651, 0.3431, 0.1877], ["Pr", 0.6381, 0.9989, 0.9014], ["Hf", 0.2107, 0.3467, 0.0017], ["N", 0.0167, 0.7388, 0.1781], ["N", 0.6553, 0.4503, 0.2407], ["O", 0.5252, 0.0227, 0.7234], ["O", 0.303, 0.7038, 0.853], ["N", 0.0893, 0.2035, 0.0043], ["O", 0.3828, 0.4717, 0.2856], ["O", 0.8216, 0.3163, 0.4041], ["O", 0.6634, 0.908, 0.501], ["O", 0.7577, 0.9703, 0.7378], ["Pr", 0.7071, 0.7352, 0.6027], ["O", 0.5489, 0.6575, 0.4292], ["Hf", 0.1657, 0.1464, 0.8408], ["Hf", 0.5929, 0.0995, 0.1807], ["O", 0.2561, 0.8412, 0.1403], ["Hf", 0.9148, 0.2119, 0.6597], ["N", 0.4726, 0.9816, 0.2345], ["Hf", 0.125, 0.8754, 0.2431], ["O", 0.8167, 0.0832, 0.9824], ["O", 0.8296, 0.6629, 0.4466], ["O", 0.5573, 0.2716, 0.793], ["Pr", 0.3575, 0.0105, 0.0452], ["O", 0.4864, 0.2249, 0.2814], ["O", 0.9242, 0.0229, 0.579], ["Pr", 0.1466, 0.7961, 0.9571], ["O", 0.9576, 0.2078, 0.241], ["O", 0.7544, 0.1856, 0.5836], ["O", 0.0217, 0.2125, 0.5098], ["N", 0.9922, 0.1141, 0.7898], ["Pr", 0.1805, 0.3625, 0.5564], ["O", 0.1441, 0.0301, 0.3313], ["N", 0.3213, 0.2387, 0.8969], ["Hf", 0.8272, 0.328, 0.2264], ["O", 0.1053, 0.5236, 0.4317], ["O", 0.7225, 0.181, 0.2643], ["Hf", 0.9638, 0.451, 0.7993], ["O", 0.4837, 0.406, 0.5794], ["O", 0.0666, 0.7998, 0.4027], ["Pr", 0.1249, 0.7046, 0.58], ["O", 0.9124, 0.4854, 0.2539], ["O", 0.6995, 0.4856, 0.5064], ["Pr", 0.6567, 0.4356, 0.7283], ["O", 0.3268, 0.7294, 0.575]]}, "structure_after_r2scan": {"lattice_angstrom": [[11.734, -0.022, 0.006], [-0.022, 11.494, -0.242], [0.006, -0.242, 11.225]], "sites_fractional": [["Hf", 0.4883, 0.2916, 0.9507], ["O", 0.6724, 0.9495, 0.1214], ["N", 0.0684, 0.6176, 0.7764], ["Pr", 0.1264, 0.0205, 0.5404], ["Hf", 0.6449, 0.036, 0.5918], ["Pr", 0.8756, 0.1085, 0.3916], ["Pr", 0.4152, 0.2057, 0.6665], ["Hf", 0.8917, 0.6824, 0.8327], ["O", 0.9238, 0.5478, 0.9509], ["N", 0.8552, 0.2956, 0.8116], ["O", 0.9825, 0.3697, 0.6374], ["Pr", 0.372, 0.8764, 0.7142], ["N", 0.5386, 0.1424, 0.0227], ["O", 0.0433, 0.9942, 0.1273], ["N", 0.1358, 0.3769, 0.8343], ["Pr", 0.3676, 0.0742, 0.3779], ["Hf", 0.935, 0.9256, 0.7311], ["O", 0.1016, 0.873, 0.6848], ["Hf", 0.6884, 0.5861, 0.361], ["Pr", 0.764, 0.5518, 0.0641], ["N", 0.542, 0.639, 0.7064], ["O", 0.7564, 0.7028, 0.2339], ["O", 0.5203, 0.6636, 0.1414], ["O", 0.2818, 0.5162, 0.6518], ["Pr", 0.6169, 0.3095, 0.4329], ["Hf", 0.9112, 0.7669, 0.3312], ["O", 0.2826, 0.156, 0.1835], ["O", 0.2928, 0.2672, 0.4299], ["Pr", 0.8618, 0.8963, 0.0797], ["Hf", 0.2127, 0.5453, 0.823], ["Hf", 0.3357, 0.3218, 0.2684], ["O", 0.5312, 0.1387, 0.5053], ["Pr", 0.5801, 0.8264, 0.2677], ["O", 0.8665, 0.9223, 0.2995], ["Hf", 0.5063, 0.4937, 0.1556], ["Hf", 0.1083, 0.1578, 0.1803], ["O", 0.7349, 0.7023, 0.9235], ["Hf", 0.915, 0.2005, 0.9476], ["O", 0.2141, 0.1834, 0.6671], ["N", 0.569, 0.4687, 0.9725], ["Hf", 0.4416, 0.5809, 0.574], ["O", 0.8323, 0.5355, 0.7218], ["O", 0.8453, 0.3315, 0.0586], ["O", 0.8837, 0.7607, 0.6727], ["O", 0.3861, 0.3698, 0.0918], ["Pr", 0.5059, 0.6839, 0.9219], ["Pr", 0.0842, 0.5417, 0.2152], ["O", 0.2082, 0.5262, 0.0136], ["O", 0.2396, 0.9873, 0.8619], ["N", 0.9507, 0.8414, 0.8941], ["O", 0.4801, 0.8836, 0.9128], ["O", 0.3255, 0.9961, 0.5626], ["Pr", 0.8984, 0.4894, 0.5079], ["O", 0.1726, 0.3517, 0.1941], ["Pr", 0.6391, 0.0034, 0.8966], ["Hf", 0.2179, 0.347, 0.0027], ["N", 0.011, 0.7427, 0.1814], ["N", 0.658, 0.4482, 0.24], ["O", 0.5217, 0.0263, 0.7157], ["O", 0.3062, 0.7019, 0.8503], ["N", 0.095, 0.2049, 0.0051], ["O", 0.4034, 0.4775, 0.3054], ["O", 0.8266, 0.3255, 0.4165], ["O", 0.6431, 0.9016, 0.4787], ["O", 0.7414, 0.945, 0.7168], ["Pr", 0.697, 0.7491, 0.6088], ["O", 0.555, 0.6643, 0.4342], ["Hf", 0.1673, 0.1466, 0.8337], ["Hf", 0.591, 0.1022, 0.184], ["O", 0.2428, 0.8583, 0.1143], ["Hf", 0.9135, 0.1994, 0.6586], ["N", 0.4699, 0.9832, 0.2289], ["Hf", 0.1214, 0.8806, 0.2312], ["O", 0.8198, 0.0665, 0.9755], ["O", 0.8224, 0.6743, 0.4528], ["O", 0.5623, 0.2692, 0.7919], ["Pr", 0.3615, 0.0178, 0.0389], ["O", 0.4873, 0.2319, 0.2803], ["O", 0.9193, 0.0092, 0.5725], ["Pr", 0.1456, 0.8135, 0.9249], ["O", 0.9618, 0.2203, 0.2435], ["O", 0.7557, 0.1713, 0.5736], ["O", 0.026, 0.1945, 0.5107], ["N", 0.9979, 0.1035, 0.7851], ["Pr", 0.1671, 0.3547, 0.5657], ["O", 0.1539, 0.0336, 0.3303], ["N", 0.3279, 0.2338, 0.8962], ["Hf", 0.825, 0.3339, 0.2338], ["O", 0.0898, 0.5322, 0.4374], ["O", 0.7223, 0.1851, 0.2709], ["Hf", 0.966, 0.4355, 0.8092], ["O", 0.493, 0.4036, 0.5911], ["O", 0.0706, 0.8156, 0.4095], ["Pr", 0.1417, 0.6932, 0.5737], ["O", 0.8978, 0.4969, 0.2589], ["O", 0.6934, 0.4956, 0.5101], ["Pr", 0.6473, 0.4452, 0.7427], ["O", 0.3363, 0.7237, 0.568]]}, "run_times": ["r²SCAN and HSE06 on the channel's crystal in our DFT code (4 atoms): 11 s on 16 vCPUs (Intel Xeon).", "melt, quench and vibrations of the glass with PET-MAD, 6 runs (98 atoms): 1,657 to 2,570 s each on 4 vCPUs (AMD EPYC).", "r²SCAN relaxation of the glass in our DFT code, 6 runs (98 atoms): 226 to 1,152 s each on 16 vCPUs (Intel Xeon).", "levels of the glass in our DFT code, once with HSE06 and twice with dielectric-dependent PBE0, 6 runs (98 atoms): 618 to 1,307 s each on 16 vCPUs (Intel Xeon).", "melt and quench of the insulator on the channel with PET-MAD, 10 runs (280 atoms): 1,092 to 2,115 s each on 16 vCPUs (AMD EPYC).", "r²SCAN relaxation of the stack in our DFT code, 10 runs (370 atoms): 598 to 1,715 s each on 16 vCPUs (Intel Xeon)."]}